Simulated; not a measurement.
{"formula": "AgCrHfS4", "space_group": "Cm", "property": "effective masses", "method": {"name": "r²SCAN without spin–orbit coupling or phonons, as the bare bands' conductivity masses, averaged over each edge's carriers at 300 K", "program": "The DFT code and BoltzTraP2 26.3.1", "known_error": "We have no test on magnets, whose masses depend strongly on the functional."}, "notes": ["A carrier's mass is the harmonic mean over directions.", "The distance to the next band is the least at one k-point, among the states within 0.1 eV of the edge.", "The moments are held in their order, which a real crystal may have lost at 300 K. Another order, even of nearly the same energy, can halve or double a heavy mass.", "The remaining notes are on the crystal's structure and ground state.", "r²SCAN can choose the wrong magnetic order, or give one to a crystal that really has none."], "caution": "The crystal's structure or ground state is in some doubt; see the notes after the results.", "structure": {"cell": {"a": 14.418, "b": 3.602, "c": 6.129, "beta": 116.98}, "sites": [["Ag", "2a", 0, 0, 0], ["Cr", "2a", 0.2532, 0, 0.2894], ["Hf", "2a", 0.7467, 0, 0.767], ["S", "2a", 0.135, 0, 0.4822], ["S", "2a", 0.358, 0, 0.0694], ["S", "2a", 0.6464, 0, 0.0186], ["S", "2a", 0.8591, 0, 0.5501]], "relaxed_in": "r²SCAN", "starting_structure": "a calculated one from the Materials Project"}, "values": {"electron_mass_mₑ": 0.73, "electron_masses_by_direction_mₑ": {"along b": 0.28, "at 8° from the normal to the bc plane": 3.6, "at 8° from c": 4.2}, "electron_density_of_states_mass_mₑ": 2.0, "effective_density_of_conduction_states_at_300_K_per_cm3": 7.2e+19, "distance_to_the_next_conduction_band_of_its_spin_eV": 0.03, "hole_mass_mₑ": 0.75, "hole_masses_by_direction_mₑ": {"at 13° from the normal to the ab plane": 0.38, "along b": 1.2, "at 13° from a": 1.8}, "hole_density_of_states_mass_mₑ": 0.93, "effective_density_of_valence_states_at_300_K_per_cm3": 2.2e+19, "distance_to_the_next_valence_band_of_its_spin_eV": 0.05}, "ground_state": {"method": "r²SCAN", "program": "dft", "energy_above_hull_meV_per_atom": 27, "magnetic_order": "antiferromagnetic"}, "notes_on_the_results": {"notes": ["The magnetic cell is twice as large as the crystal's primitive cell. That folds the bands, so the next band can be the same one, brought from another wavevector.", "The remaining notes are on the crystal's structure and ground state.", "Another structure of this formula, one from the Materials Project in space group Imma, lies 23 meV per atom below the crystal.", "Without a U, the gap in r²SCAN of a compound with moments on an open d shell can be several times too narrow."]}, "run_times": {"this_property": ["r²SCAN single point with band energies, 7 runs (14 atoms, 144 k-points, spin-polarised): from 14 s (bands at 1 k-point) to 64 s (bands at 320 k-points) on 16 vCPUs (AMD EPYC), summing to 5.0 min.", "BoltzTraP2, band interpolation and Boltzmann transport (14 atoms, 12 bands, 620 irreducible k-points): 40 s on 4 vCPUs (AMD EPYC).", "Together these used 82 vCPU-minutes."]}}